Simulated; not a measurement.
{"formula": "Ir", "space_group": "Fm-3m", "property": "sound speeds, the Debye temperature, and rough estimates of the thermal conductivity", "method": {"name": "Christoffel's equation for sound, starting from the crystal as relaxed in RPBE", "program": "dft", "run_in": "RPBE", "by_quantity": ["Debye temperature, longitudinal speed of sound, transverse speed of sound: RPBE, from the elastic constants"], "in_general": "The elastic constants, from strained cells in the ground state's own method, give the speeds and the Debye temperature. Cahill's model gives the conductivity of a glass, and Slack's formula a rough one for the crystal, with no scattering calculated and the anharmonicity guessed from Poisson's ratio. In our test on 51 measured crystals, with r²SCAN's elastic constants, Slack's was typically off by a factor of 2.6, either way. The ground state's own program gives the stresses. Our own scripts fit the elastic constants to them, and apply the published formulas."}, "values": {"longitudinal_sound_speed_of_a_polycrystal_in_km/s": 5.33, "shear_sound_speed_of_a_polycrystal_in_km/s": 3.13, "Debye_mean_of_the_sound_speeds_in_km/s": 3.46, "highest_sound_speed_in_any_direction_in_km/s": 5.52, "lowest_sound_speed_in_any_direction_in_km/s": 2.8, "acoustic_impedance_of_a_polycrystal_in_MRayl": 115.9, "Debye_temperature_from_the_elastic_constants_in_K": 421, "least_lattice_thermal_conductivity_at_300_K_by_Cahill's_model_in_W/(m_K)": 0.96, "lattice_thermal_conductivity_at_300_K_by_Slack's_formula_in_W/(m_K)": null}, "structure": {"cell": {"a": 3.886}, "sites": [["Ir", "4a", 0, 0, 0]], "relaxed_in": "RPBE", "starting_structure": "a measured one from the Crystallography Open Database"}, "notes_on_the_results": {"notes": ["Sound, from the elastic constants by the DFT code's RPBE: in a polycrystal 5.33 km/s lengthwise and 3.13 in shear, from a bulk modulus of 333 GPa, a shear modulus of 213 GPa and a density of 21.75 g/cm³. Its acoustic impedance is 115.9 MRayl.", "The three waves' speeds in km/s are 5.08, 3.37 and 3.37 along a. Over all directions they range from 2.80 to 5.52.", "Debye temperature: 421 K, from a mean speed of 3.46 km/s, which is over the single crystal's directions and weights the slowest waves most.", "Cahill's model gives 0.96 W/(m K) at 300 K for the conductivity that its lattice would have as a glass, which is roughly the least that it could have.", "In RPBE it is a metal, whose electrons carry and scatter heat, so Slack's estimate is left out."]}, "run_times": {"this_calculation": ["RPBE relaxation in a fixed cell for the elastic constants, 2 runs (1 atom, 30×30×30 k-mesh, 1 step): 11 to 17 s each on 4 vCPUs."]}}